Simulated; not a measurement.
{"formula": "TaMoFe", "space_group": "P4/nmm", "property": "Bader charges", "method": {"name": "r²SCAN, with Bader's analysis of the density", "program": "our DFT code", "known_error": "In our tests on over 100 crystals, our DFT code's and VASP's mean charges of an element differed by 0.01 e in the median, and by about 0.3 e at most, in perchlorates, where our DFT code's match a calculation with all the electrons."}, "notes": ["A Bader charge is not an oxidation state: in a salt it's usually smaller, and in an alloy it also counts how the atoms share the space.", "Our own script averages the atoms' charges, and gives any maximum of the density on a bond between two like atoms of a non-metal or metalloid to those atoms.", "Electrons between the atoms, as in an electride, count as an atom's unless the density has a maximum there.", "The values leave out spin–orbit coupling.", "The remaining notes are on the crystal's structure and ground state.", "r²SCAN puts the magnetic metals Cr, Fe and Co too low in energy beside many of their compounds, so one that has been made can seem unstable, most of all where that element is among its competing phases.", "r²SCAN can give a metal moments that are too large, or that the real one lacks, and can choose the wrong order."], "values": {"mean_charges_e": {"Ta": 0.69, "Mo": -0.29, "Fe": -0.4}, "mean_basin_volumes_Å3": {"Ta": 15.1, "Mo": 16.4, "Fe": 13.5}}, "structure": {"origin_choice": 2, "cell": {"a": 3.136, "c": 9.17}, "sites": [["Ta", "2c", 0.25, 0.25, 0.2322], ["Mo", "2c", 0.25, 0.25, 0.583], ["Fe", "2c", 0.25, 0.25, 0.9266]], "relaxed_in": "r²SCAN", "starting_structure": "a calculated one from the Alexandria database"}, "ground_state": {"method": "r²SCAN", "program": "our DFT code", "energy_above_hull_meV_per_atom": 56, "magnetic_order": "antiferromagnetic"}, "run_times": {"this_property": ["Our DFT code, r²SCAN single point with Bader charges (12 atoms, 484 k-points, spin-polarised): 62 s on 16 vCPUs (Intel Xeon)."]}}